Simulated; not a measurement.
{"defect": "N in place of C", "place": "3.9 Å into the 4H-SiC from interface 1, the Si face, (0001), of 4H-SiC under SiO₂", "stack": "SiO₂ on the polar faces of 4H-SiC", "series": ["N on the C site of 4H-SiC in a stack of SiO₂ on the polar faces of 4H-SiC, by its depth at interface 1, the Si face, (0001), of 4H-SiC under SiO₂"], "model": "The clean cell has 282 atoms and is 11.1 × 11.1 Å in the plane. It repeats 15 Å of 4H-SiC and 11 Å of amorphous SiO₂, with no vacuum. In the plane the 4H-SiC has r²SCAN's lattice constant (a = 3.078 Å). The film is one small, fully bonded network of about 2.2 g/cm³, which stands in for the glass. Interface 1 has 11 Si–O bonds to the film, with one C adatom on three Si. Interface 2 has eight C–Si and three C–O bonds to the film. The cell is one of 48 networks that were annealed by switching bonds under a model of springs, with eight H atoms on chosen sorts of site. The learned potential PET-MAD relaxed the lowest, and r²SCAN chose among eight for a low energy, a clean gap, a small field in the channel and a usual density. The cell was aged until 47 anneals and pushes with PET-MAD proposed nothing that r²SCAN put 0.01 eV lower. r²SCAN then relaxed its atoms and its period. A real interface has many local structures, and this is only one.", "method": "Plane-wave PAW DFT in our DFT code, with waves that fade out about a cutoff of 510 eV and end at 561, the one k-point (¼, ¼, ¼) and 0.01 eV of Gaussian smearing. The meta-GGA r²SCAN and the screened hybrid HSE06 each relaxed all the atoms, at a fixed lattice. The learned potential PET-MAD, which knows no charge, relaxed 50 starts near this site and proposed 12 forms. Rough neutral single points, and then the relaxed states' orbitals, suggested which charges could be stable with the Fermi level between about -0.2 and 3.4 eV on HSE06's scale below. No charge past ±4 was tried, nor past ±2 in a cell that differs from the clean one only by an O atom or an added H. r²SCAN relaxed the likeliest forms, and some that were built by rule, with the charge +1, 0 or −1. In each charge that it held, it also relaxed any new form among the lowest two that another learned potential found from those forms and 32 or more distortions. That search had two rounds, whose starts and forms are counted together, repeats included. The second had more and other distortions, and handed up to twice as many forms to r²SCAN. HSE06 relaxed the lowest of them and further starts, with the charge +1, 0 or −1. Each charge's lowest state was then solved again, in every functional, with a free spin and a search for lower electronic states. A charge counts only if it stays at the defect. Its periodic images are removed by this study's own solution of Komsa and Pasquarello's model, with a Gaussian charge and a fitted dipole between layers of calculated permittivity, lined up at the far atoms. As a check, HSE06 relaxed each state again in a cell of twice the area, without that search. A layer's band edges are calculated apart, in the same functional on a k-mesh, and lined up by the potential at its inner atoms. They are the bulk material's, and lack a thin layer's confinement, though a monolayer's are those of the lone sheet. A crystal's have r²SCAN's shift from spin–orbit coupling, which nothing else has, and a glass's lie in the tails of its bands. No energy has vibrations or temperature.", "known_errors": "Against 10 measured levels of dangling bonds at Si and SiC under SiO₂, HSE06 was 0.58 eV off on average (28% of the gap). That failed our check, as it did no better between like cases than predicting no change. On Si its +1/0 levels were on average 0.31 eV too low (28%), and its 0/−1 levels 0.13 eV too high (12%). On SiC those of a C adatom over a second-layer C, which may not be the measured centre, were 2.01 eV too high (62%). On the hollow site, which was tried afterwards, its +1/0 level was 0.43 eV too low (13%), and its 0/−1 level 0.92 eV too high (28%). Against 46 measured levels of main-group defects in bulk crystals, placed in the middle of such stacks' channels, HSE06 gave a value for 43, and was 0.13 eV off on average (7% of the gap). That missed our marks, but beat predicting no change between like cases. Against 24 measured levels of transition metals placed likewise, HSE06 was 0.18 eV off on average (13% of the gap). That passed our check. Against 9 measured levels in insulators, which are less surely assigned, HSE06 gave a value for 7, and was 0.54 eV off on average (8% of the insulator's calculated gap), mostly too low. That missed our marks, but beat predicting no change between like cases. Against 36 measured valence offsets at insulators, HSE06 was 0.73 eV off on average (36% of their size), mostly too low. That missed our marks, but beat predicting no change between like cases. HSE06's isotropic hyperfine couplings were a median of 22% from 9 measured ones. That missed our marks, but beat predicting no change between like cases. This stack's HSE06 barrier for holes from 4H-SiC into amorphous SiO₂, at its (0001) face, is 0.64 eV (23%) under the median of 4 laboratories' measurements, which span 1.1 eV. This stack's HSE06 barrier for electrons from the valence edge of 4H-SiC into amorphous SiO₂, at its (0001) face, is 0.72 eV (12%) under one laboratory's measurement. A 4×4 k-mesh moved r²SCAN's formation energies of seven defects by up to 0.03 eV (about 1%) in a stack on Si that is 12 Å wide, and a Si vacancy's by 0.18 eV (about 5%) in one of 11 Å. The search for forms had one round unless the method says two, and it can miss a lower one, above all in a glass. After one round, a harder search put some charge over 0.1 eV lower in r²SCAN in 18 of 70 random defects, by 0.55 eV on average (19% of those formation energies) and up to 1.3. After two, a third round did so in 8 of 50 others, by 0.47 eV on average (23% of those formation energies) and up to 1.0. A state with fewer than two unpaired electrons had our DFT code's light search for lower electronic states, and its standard one lowered none of 180 such states. In 139 defects, VASP's r²SCAN levels on the same structures differed by 0.02 eV on average (0.8% of the first layer's HSE06 gap).", "notes": ["In a cell of twice the area, charge 0 didn't stay at the defect or gave no result, so it may be bound only by the small cell.", "At a level outside the gap of 4H-SiC, one of the two charges would in time give its carrier to those bands. It stays at the defect here, since this thin cell's gap is wider or its own atoms hold it."], "conventions": "Edges, levels and orbitals count from each functional's own valence edge of 4H-SiC, where that layer comes nearest to the defect. A formation energy has the Fermi level there, and exchanges atoms with N₂ molecules and graphite. A solid element has its r²SCAN structure, a dense k-mesh, and no spin unless it's Cr, Mn, Fe, Co or Ni. Atoms keep their numbers in the clean stack. The near atoms' places count from the defect's centre, with z across the layers. Each is at its periodic image nearest that, so a bond may cross the cell's edge. An IAO charge is an atom's charge in our DFT code's intrinsic atomic orbitals. A distortion includes any shift of whole layers against each other, which so small a cell can exaggerate.", "the_site_in_the_clean_stack_in_HSE06": {"atoms": [{"atom": "C125", "bonds_angstrom": ["Si 1.893", "Si 1.896", "Si 1.897", "Si 1.926"], "bond_angles_degrees": [107.8, 108.9, 109.4, 109.5, 110.2, 110.9], "iao_charge": -1.04}]}, "band_edges_eV": {"HSE06": {"4H-SiC": {"valence": 0.0, "conduction": 3.13}, "amorphous SiO₂": {"valence": -2.12, "conduction": 5.35}}, "HISS": {"4H-SiC": {"valence": 0.0, "conduction": 3.67}, "amorphous SiO₂": {"valence": -2.5, "conduction": 6.04}}, "TASK": {"4H-SiC": {"valence": 0.0, "conduction": 2.96}, "amorphous SiO₂": {"valence": -1.96, "conduction": 6.54}}, "r²SCAN": {"4H-SiC": {"valence": 0.0, "conduction": 2.6}, "amorphous SiO₂": {"valence": -1.71, "conduction": 4.65}}, "G₀W₀ from HSE06, in the bulk crystal, on HSE06's scale, with no like correction to the defect's levels": {"known_error": "G₀W₀'s edges aren't shown to be better than the hybrids'. It has no vertex terms or vibrations, its gap of Si is 1.41 eV, or 26% over the 1.12 measured at room temperature, and a start from r²SCAN made seven crystals' gaps 6 to 15% narrower.", "4H-SiC": {"valence": -0.68, "conduction": 3.01}}}, "lowest held charges as the Fermi level rises through the gap of 4H-SiC": {"HSE06": ["+1"], "HISS": ["+1", "−1"], "TASK": ["+1", "−1"], "r²SCAN": ["+1"]}, "charge_transition_levels": [{"charges": "+1/0", "eV": {"HSE06": 3.29, "HISS": 3.73, "TASK": 3.15, "r²SCAN": 2.81}, "against 4H-SiC": {"over the conduction edge": ["HSE06", "HISS", "TASK", "r²SCAN"]}, "in_HSE06": {"both_charges_can_be_the_lowest": false, "note": "The two charges differ in their bonds, so the distortion and any relaxation energy include that rebonding, which may have a barrier.", "from the edges of 4H-SiC, eV": {"over_valence": 3.29, "under_conduction": -0.15}, "from the edges of amorphous SiO₂, eV": {"over_valence": 5.41, "under_conduction": 2.06}, "at the fixed atoms of charge 0": {"vertical_level_eV": 2.42, "relaxation_energy_eV": 0.87}}}, {"charges": "+1/−1", "eV": {"HSE06": 3.18, "HISS": 3.61, "TASK": 2.88, "r²SCAN": 2.73}, "against 4H-SiC": {"over the conduction edge": ["HSE06", "r²SCAN"], "in the gap": ["HISS", "TASK"]}, "in_HSE06": {"both_charges_can_be_the_lowest": true, "mass_weighted_distortion_angstrom_root_u": 3.9, "note": "The two charges differ in their bonds, so the distortion and any relaxation energy include that rebonding, which may have a barrier.", "from the edges of 4H-SiC, eV": {"over_valence": 3.18, "under_conduction": -0.05}, "from the edges of amorphous SiO₂, eV": {"over_valence": 5.31, "under_conduction": 2.16}, "eV in a cell of twice the area": 3.18}}, {"charges": "0/−1", "eV": {"HSE06": 3.08, "HISS": 3.49, "TASK": 2.61, "r²SCAN": 2.65}, "against 4H-SiC": {"in the gap": ["HSE06", "HISS", "TASK"], "over the conduction edge": ["r²SCAN"]}, "in_HSE06": {"both_charges_can_be_the_lowest": false, "note": "The two charges differ in their bonds, so the distortion and any relaxation energy include that rebonding, which may have a barrier.", "from the edges of 4H-SiC, eV": {"over_valence": 3.08, "under_conduction": 0.05}, "from the edges of amorphous SiO₂, eV": {"over_valence": 5.21, "under_conduction": 2.27}, "at the fixed atoms of charge −1": {"vertical_level_eV": 2.38, "relaxation_energy_eV": 0.7}}}], "U = E(q+1) + E(q−1) − 2E(q), in eV, by q": {"0": {"HSE06": -0.2, "HISS": -0.24, "TASK": -0.54, "r²SCAN": -0.16}}, "charge_states": [{"charge": "+1", "formation_energy_eV": {"HSE06": -2.46, "HISS": -2.85, "r²SCAN": -2.16}, "in_HSE06": {"net_spin_moment_mu_B": 0, "atoms": [{"atom": "N283", "bonds_angstrom": {"Si142": 1.912, "Si147": 1.916, "Si139": 1.918, "Si110": 1.957}, "bond_angles_degrees": [107.8, 108.9, 109.4, 109.6, 110.0, 111.0], "iao_charge": -0.91}], "new_bonds_angstrom": {"Si110–N283": 1.96, "Si139–N283": 1.92, "Si142–N283": 1.91, "Si147–N283": 1.92}, "largest_move_of_a_host_atom_angstrom": {"within 5 Å": 0.04, "beyond": 0.03}, "included_correction_for_periodic_images_eV": 0.08, "near_atoms_angstrom": {"N283": [-0.09, 0.09, 0.07], "Si147": [-0.53, -1.67, 0.69], "Si142": [1.65, 0.62, 0.66], "Si110": [-0.09, 0.09, -1.89], "Si139": [-1.39, 1.36, 0.71], "C132": [0.76, -2.84, 0.03], "C126": [2.88, -0.63, 0.03], "C102": [-0.51, -1.62, -2.49], "C129": [1.99, 2.28, -0.11], "C97": [1.6, 0.57, -2.52], "C131": [-2.21, -2.11, 0.0], "C157": [1.63, 0.62, 2.56], "C162": [-0.53, -1.65, 2.58], "C94": [-1.35, 1.32, -2.49], "C122": [-3.05, 0.84, 0.03], "C127": [-0.92, 3.03, 0.02], "C154": [-1.38, 1.35, 2.64]}}, "change of HSE06's formation energy in a cell of twice the area, eV": 0.01}, {"charge": "0", "formation_energy_eV": {"HSE06": 0.82, "HISS": 0.88, "r²SCAN": 0.65}, "in_HSE06": {"net_spin_moment_mu_B": 1, "atoms": [{"atom": "N283", "bonds_angstrom": {"Si142": 1.838, "Si147": 1.842, "Si110": 1.853}, "bond_angles_degrees": [111.2, 112.4, 114.0], "iao_charge": -0.99}], "new_bonds_angstrom": {"Si110–N283": 1.85, "Si142–N283": 1.84, "Si147–N283": 1.84}, "largest_move_of_a_host_atom_angstrom": {"within 5 Å": 0.32, "beyond": 0.07}, "hirshfeld_spins": {"Si139": 0.24, "Si168": 0.09, "Si137": 0.07, "Si140": 0.07}, "hyperfine_couplings_MHz": [{"atom": "Si139", "isotope": "Si-29", "isotropic": -87.5, "principal_values": [-167.5, -47.7, -47.3]}, {"atom": "Si168", "isotope": "Si-29", "isotropic": -65.7, "principal_values": [-74.0, -61.6, -61.6]}, {"atom": "N283", "isotope": "N-14", "isotropic": 42.0, "principal_values": [40.3, 40.3, 45.5]}, {"atom": "Si140", "isotope": "Si-29", "isotropic": -21.6, "principal_values": [-25.3, -19.9, -19.8]}], "localised_orbitals": [{"eV": 2.61, "spin": "up", "filling": 1.0, "share_on_the_near_atoms": 0.46, "largest_shares": {"Si139": 0.23, "Si168": 0.07, "Si137": 0.06, "Si140": 0.06}}], "included_correction_for_periodic_images_eV": 0.0, "near_atoms_angstrom": {"N283": [0.0, 0.0, 0.0], "Si142": [1.63, 0.59, 0.63], "Si147": [-0.51, -1.65, 0.66], "Si110": [-0.07, 0.07, -1.85], "Si139": [-1.58, 1.54, 0.84], "C132": [0.77, -2.87, 0.02], "C126": [2.91, -0.64, 0.02], "C129": [1.99, 2.27, -0.12], "C102": [-0.51, -1.63, -2.5], "C131": [-2.2, -2.1, 0.0], "C97": [1.61, 0.56, -2.53], "C157": [1.62, 0.61, 2.54], "C162": [-0.52, -1.64, 2.57], "C94": [-1.34, 1.31, -2.48], "C122": [-3.09, 0.83, 0.02], "C127": [-0.92, 3.07, 0.02], "C154": [-1.4, 1.37, 2.72]}}, "higher_forms_without_the_electronic_search": {"r²SCAN": [{"eV_higher": 0.04, "net_spin_moment_mu_B": 1, "new_bonds_angstrom": {"Si139–N283": 1.83, "Si142–N283": 1.83, "Si147–N283": 1.83}}, {"eV_higher": 0.13, "net_spin_moment_mu_B": 1, "new_bonds_angstrom": {"Si110–N283": 1.89, "Si139–N283": 1.87, "Si142–N283": 1.86, "Si147–N283": 2.22}}]}}, {"charge": "−1", "formation_energy_eV": {"HSE06": 3.91, "HISS": 4.36, "r²SCAN": 3.3}, "in_HSE06": {"net_spin_moment_mu_B": 0, "atoms": [{"atom": "N283", "bonds_angstrom": {"Si139": 1.791, "Si147": 1.794, "Si142": 1.795}, "bond_angles_degrees": [115.2, 116.3, 116.7], "iao_charge": -1.04}], "new_bonds_angstrom": {"Si139–N283": 1.79, "Si142–N283": 1.79, "Si147–N283": 1.79}, "largest_move_of_a_host_atom_angstrom": {"within 5 Å": 0.68, "beyond": 0.08}, "localised_orbitals": [{"eV": 2.5, "spin": "both", "filling": 1.0, "share_on_the_near_atoms": 0.27, "largest_shares": {"Si110": 0.23, "Si87": 0.06, "Si79": 0.06, "Si82": 0.06}}], "included_correction_for_periodic_images_eV": -0.03, "near_atoms_angstrom": {"N283": [-0.1, 0.09, 0.35], "Si142": [1.6, 0.6, 0.69], "Si147": [-0.52, -1.61, 0.72], "Si139": [-1.35, 1.32, 0.74], "Si110": [-0.08, 0.09, -2.54], "C132": [0.76, -2.83, 0.05], "C126": [2.88, -0.63, 0.05], "C129": [1.99, 2.27, -0.09], "C131": [-2.2, -2.1, 0.03], "C102": [-0.52, -1.7, -2.51], "C97": [1.7, 0.59, -2.54], "C122": [-3.04, 0.84, 0.05], "C127": [-0.92, 3.02, 0.05], "C157": [1.66, 0.62, 2.62], "C162": [-0.53, -1.68, 2.64], "C94": [-1.41, 1.38, -2.51], "C154": [-1.39, 1.37, 2.7]}}, "change of HSE06's formation energy in a cell of twice the area, eV": 0.01, "higher_forms_without_the_electronic_search": {"r²SCAN": [{"eV_higher": 0.29, "net_spin_moment_mu_B": 0, "new_bonds_angstrom": {"Si110–N283": 1.8, "Si139–N283": 1.8, "Si142–N283": 1.8}}]}}], "to_add_to_HSE06's_formation_energies_eV": {"with C from 4H-SiC that is in equilibrium with the element Si": -0.55}, "agreement_of_the_functionals": {"formation_energies_of_one_sign": "3 of 3"}, "run_times": ["r²SCAN relaxation in our DFT code (282 atoms): 48 s on 16 vCPUs (AMD EPYC).", "search of the defect's forms with the learned potential PET-MAD, 2 runs (282 atoms): 238 to 354 s each on 16 vCPUs (Intel Xeon).", "r²SCAN single point with a search for lower states in our DFT code (282 atoms): 100 s on 16 vCPUs (AMD EPYC).", "r²SCAN rough single points on the proposed forms in our DFT code, 2 runs (282 atoms): 56 to 142 s each on 16 vCPUs (Intel Xeon).", "r²SCAN relaxation in our DFT code, 13 runs (282 atoms): 10 to 25 s each on one H100.", "relaxations with a learned potential, and not DFT, 6 runs (282 atoms): 7 to 20 s each on one shared H100.", "r²SCAN single point with a search for lower states in our DFT code, 3 runs (282 atoms): 11 to 13 s each on one H100.", "HSE06 relaxation in our DFT code (282 atoms): 221 s on 16 vCPUs (AMD EPYC).", "HSE06 single point with a search for lower states in our DFT code (282 atoms): 29 s on one H200.", "HSE06 relaxation in our DFT code, 6 runs (282 to 564 atoms): 14 to 102 s each on one H100.", "HSE06 single point with a search for lower states in our DFT code, 5 runs (282 atoms): 33 to 40 s each on one H100.", "HISS single point with a search for lower states in our DFT code, 3 runs (282 atoms): 46 to 48 s each on one H100.", "HISS single point with a search for lower states in our DFT code (282 atoms): 53 s on one H200.", "TASK single point with a search for lower states in our DFT code, 3 runs (282 atoms): 11 to 13 s each on one H100.", "TASK single point with a search for lower states in our DFT code (282 atoms): 84 s on 16 vCPUs (AMD EPYC).", "HSE06 relaxation in our DFT code (564 atoms): 32 s on one H200."]}